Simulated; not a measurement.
{"formula": "EuSe", "space_group": "Fm-3m", "property": "the elastic constants, and the bulk, shear and Young's moduli", "method": {"name": "small strains, starting from the crystal as relaxed in r²SCAN+D4", "program": "our DFT code", "run_in": "r²SCAN+D4", "as_run": ["Our DFT code strained the relaxed crystal, in r²SCAN+D4."], "in_general": "The cell is strained slightly along each independent direction, its atoms are relaxed, and the elastic constants are read from the stresses, in the ground state's own method and magnetic order. The moduli are Hill's means for a dense polycrystal at 0 K. They say how a perfect crystal gives at first, and nothing of when it yields or breaks. Our DFT code, VASP or ABINIT gives the forces and stresses, and our own scripts fit the constants to them. Outside our DFT code they also relax the atoms, and they correct VASP's stress for its cutoff.", "caveats": ["The ground state's runs didn't search the filling of the open d or f shell, so a state of lower energy, perhaps with a gap, may have been missed."]}, "notes": ["Our DFT code strained the relaxed crystal, in r²SCAN+D4."], "values": {"bulk_modulus_in_GPa": 48, "shear_modulus_in_GPa": 35, "Young's_modulus_in_GPa": 84}, "structure": {"cell": {"a": 6.098}, "sites": [["Eu", "4a", 0, 0, 0], ["Se", "4b", 0.5, 0.5, 0.5]], "relaxed_in": "r²SCAN+D4", "starting_structure": "a measured one from the Crystallography Open Database"}, "notes_on_the_results": {"notes": ["Elastic constants in GPa (atoms relaxed under strains of about 2%): C₁₁ = 126, C₁₂ = 8.6, C₄₄ = 24.4.", "A polycrystal, by Hill's mean: bulk modulus 47.8 GPa, shear modulus 35.0 GPa, Young's modulus 84.3 GPa, Poisson's ratio 0.21.", "A scan of these strained cells with the program dftd4 found no sharp step in D4."]}, "run_times": {"this_calculation": ["Our DFT code, r²SCAN+D4 relaxation in a fixed cell for the elastic constants, 3 runs (2 atoms, 19×19×19 k-mesh, spin-polarised, 1 step): 8 to 44 s each on 16 vCPUs, summing to 95 s.", "dftd4, D4 dispersion coefficients under strain (2 atoms): 1 s on 4 vCPUs (AMD EPYC).", "Together these used 25 vCPU-minutes."]}}